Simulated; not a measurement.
{"formula": "RbH2PO4", "space_group": "P2_1/m", "property": "spin–orbit splittings at the band edges", "method": {"name": "r²SCAN with spin–orbit coupling", "program": "dft", "known_error": "In our tests on 11 semiconductors with no atom heavier than tellurium, r²SCAN's split-off energies were typically 5% under the measured ones (in Carrier and Wei, arXiv:cond-mat/0403409), while its gaps are usually too narrow, and its spin splittings have had only one test against measurement (Sakano et al., arXiv:1205.3005)."}, "notes": ["The bands, and so the gap, were made self-consistent with spin–orbit coupling, with no atom moved.", "The crystal has an inversion, which with time reversal keeps every level twofold, so no band's spins are split.", "Coordinates of k are in the reciprocal axes of the conventional cell.", "The remaining notes are on the crystal's structure and ground state.", "The gap in r²SCAN is typically 20 to 30% too narrow, by our tests."], "caution": "The crystal's structure or ground state is in some doubt; see the notes after the results.", "structure": {"cell": {"a": 4.875, "b": 6.021, "c": 7.481, "beta": 107.49}, "sites": [["Rb", "2e", 0.2751, 0.25, 0.7444], ["H", "2a", 0, 0, 0], ["H", "2e", 0.6823, 0.25, 0.3718], ["P", "2e", 0.211, 0.25, 0.2451], ["O", "2e", 0.5015, 0.25, 0.4099], ["O", "2e", 0.9726, 0.25, 0.3341], ["O", "4f", 0.2126, 0.0401, 0.1262]], "relaxed_in": "r²SCAN", "starting_structure": "a calculated one from the Materials Project"}, "values": {"r²SCAN_gap_without_the_coupling_eV": 5.94, "r²SCAN_gap_with_the_coupling_eV": 5.94, "valence_top_at": "zone-boundary point k = (0.5, 0, −0.5)", "conduction_bottom_at": "Γ", "valence_spin_splitting_meV": 0, "valence_spin_splitting_coefficient_α_eV_Å": 0, "conduction_spin_splitting_meV": 0, "conduction_spin_splitting_coefficient_α_eV_Å": 0}, "ground_state": {"method": "r²SCAN", "program": "dft", "energy_above_hull_meV_per_atom": 12, "magnetic_order": "none"}, "notes_on_the_results": {"notes": ["Without the coupling, neither edge is a threefold level that lies clear of the other bands, so no split-off energy is given.", "The remaining notes are on the crystal's structure and ground state.", "The crystal lies 12 meV per atom above another structure of this formula, one from the Materials Project in space group Fdd2."]}, "run_times": {"this_property": ["r²SCAN+SOC single point with band energies (16 atoms, 54 k-points, with a search for the band edges over many further k-points): 9 s on 16 vCPUs (AMD EPYC)."]}}